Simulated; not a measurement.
{"formula": "CsP7", "space_group": "Pbcm", "property": "surface energy and band edges", "of": {"face": "(0 1 0)", "termination": "P, with 2 P at 0.91 Å beneath it as cut"}, "method": {"name": "r²SCAN+rVV10 on a slab, with HSE06 for the band edges that are marked so", "program": "dft", "known_error": "In our tests on ten faces, ionisation energies were on average 0.4 eV off in HSE06 and 0.8 in r²SCAN, and up to 1.1 and 1.7 too low (MgO), and seven faces' affinities 0.3 and 0.4 eV off on average, and up to 0.9 and 1.2; the surface energy is untested."}, "notes": ["The cut breaks 9.1 Cs–P (3.60 to 3.80 Å) bonds per nm², for the two new faces together.", "The slab is bare and stoichiometric. A learned potential (PET-OMat) chose its cut and starting positions, from which r²SCAN+rVV10 relaxed it, with its middle held. A reconstruction may have been missed.", "The remaining notes are on the crystal's structure and ground state.", "The gap in r²SCAN+rVV10 is typically 20 to 30% too narrow, by our tests."], "structure": {"cell": {"a": 9.086, "b": 9.469, "c": 9.708}, "sites": [["Cs", "4c", 0.2132, 0.25, 0], ["P", "4d", 0.0836, 0.686, 0.25], ["P", "4d", 0.2516, 0.5283, 0.25], ["P", "4d", 0.4419, 0.6624, 0.25], ["P", "8e", 0.1646, 0.6242, 0.6348], ["P", "8e", 0.3964, 0.6772, 0.5898]], "relaxed_in": "r²SCAN+rVV10", "starting_structure": "a calculated one from the Materials Project", "slab": {"atoms": 96, "thickness_A": 28.4, "surface_cell": {"a": 9.09, "b": 9.71, "gamma": 90.0}}}, "values": {"surface_energy_J_per_m2": 0.22, "ionisation_energy_eV": 4.82, "electron_affinity_eV": 3.42, "ionisation_energy_hse06_eV": 5.05, "electron_affinity_hse06_eV": 3.15, "gap_at_face_eV": 1.4, "tensile_surface_stress_averaged_over_directions_N_per_m": 0.1, "outer_atoms_move_out_from_slab_middle_A": {"P": 0.11}}, "ground_state": {"method": "r²SCAN+rVV10", "program": "dft", "energy_above_hull_meV_per_atom": 0, "magnetic_order": "none"}, "run_times": {"this_property": ["The learned potential PET-OMat, first guess at the structure, which DFT may not use (32 atoms): 15 s on 4 vCPUs (AMD EPYC).", "The learned potential PET-OMat, screening and relaxations of candidate slabs, 3 runs (at most 128 atoms): from 2.2 min (1 face) to 12 min (12 faces) on 16 vCPUs (AMD EPYC), summing to 16 min.", "r²SCAN+rVV10 relaxation in a fixed cell, 10 runs (cell with vacuum): from 30 s (64 atoms, 4 k-points, 7 steps) to 92 s (96 atoms, 6 k-points, 6 steps) on 16 vCPUs (AMD EPYC), summing to 8.3 min.", "r²SCAN+rVV10 single point, 19 runs: from 7 s (32 atoms, 3×3×3 k-mesh) to 53 s (96 atoms, 9 k-points, cell with vacuum) on 16 vCPUs (AMD EPYC), summing to 7.2 min.", "r²SCAN+rVV10 single point with band energies, 6 runs: from 8 s (32 atoms, 3×3×3 k-mesh, bands at 1 k-point) to 2.1 min (96 atoms, 9 k-points, bands at 12 k-points, cell with vacuum) on 16 vCPUs (AMD EPYC), summing to 7.8 min.", "HSE06 single point with band energies (32 atoms, 8 k-points, bands at 1 k-point): 22 s on 32 vCPUs (AMD EPYC).", "HSE06 single point, 5 runs (64 atoms, cell with vacuum): from 76 s (2 k-points) to 2.2 min (4 k-points) on 16 vCPUs (AMD EPYC), summing to 8.2 min.", "Together these used 13 vCPU-hours.", "These runs were for 5 cuts of its faces together."]}}